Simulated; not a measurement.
{"material": "amorphous Ta₀.₆Ga₀.₄O₂.₁ on GaN", "family": "amorphous insulators on GaN and silicon carbide", "design": {"channel": "GaN", "host": "Ta", "guest": "Ga", "share": 0.4, "nitrogen": 0}, "what": "band alignment of amorphous Ta₀.₆Ga₀.₄O₂.₁ on GaN(0001)", "method": "The line-up is the mean of 10 stacks in r²SCAN, and the insulator's edges are the median of 6 vibrating cells in dielectric-dependent PBE0. All were quenched with the learned potential PET-MAD. The channel's edges are HSE06's, with spin–orbit coupling. The code is our DFT code, but for the channel's lattice and spin–orbit shift and the permittivity, which are VASP's. The interfaces are abrupt, with no interlayer. A stack has a gap if r²SCAN gives it over 0.3 eV at its one k-point. The others are averaged in, and the barriers are unsound if they are the majority. The optical permittivity is from r²SCAN in VASP.", "check_against_measurements": {"summary": "Barriers for holes were compared with 18 photoemission values from three groups, mostly of simple oxides on GaN. A change of insulator within one group's values was 0.63 eV off, against 1.03 eV for predicting no change, but among the metal oxides alone it was hardly better than predicting no change. Barriers for electrons failed the same check (1.6 eV off, no better than no change), and oxynitrides, the interface's own dipole and the other properties are unchecked.", "properties": {"barrier for holes": {"bar": "missed, with an error in a change of 0.63 eV, where 0.5 was allowed and predicting no change gives 1.03", "least_change_taken_as_resolved": "0.65 eV"}}, "failed": {"barrier for electrons": "an error in a change of 1.63 eV, against a bar of 0.50 and 1.60 for predicting no change"}}, "known_limit": "Against 12 measured cases on GaN and SiC, ten of this method's conduction edges were within about 0.8 eV, as often high as low. MgO's was about 3 eV too low, and that of an oxide of Al and Ti 1.5 eV too high. So a change in the barrier for electrons between insulators was no better than predicting none.", "caveats": ["By our own rule, a cell is partly crystallised if its cations' strongest Bragg peak is over half a perfect crystal's. Glassy ones have 0.15 to 0.4 of it, and some lie between.", "The hybrid's gaps of these glasses can miss those of real films by about 2 eV either way. Silica's is 9.9 eV against a measured 8.9 (Afanas'ev and Stesmans, 2000), and MgO's barriers on GaN are 2.3 eV for holes and 0.1 for electrons, against a measured 1.2 and 2.8 (Supardan and colleagues, 2019)."], "against_photoemission": "This very pair wasn't compared. In the check's Ta₂O₅ on GaN, the insulator's conduction edge over the channel's valence edge is 0.78 eV above one group's measured value, and the barrier for holes is 0.44 eV above one group's measured value. This design may miss by another amount.", "percent_of_stacks_with_a_gap": 100.0, "channel_gap_ev": 3.154, "values": {"electron_barrier_ev": 1.352, "hole_barrier_ev": 1.552, "insulator_gap_ev": 6.058, "density_g_cm3": 6.001, "optical_permittivity": 3.448}, "standard_errors_of_sampling": {"electron_barrier_ev": 0.117, "hole_barrier_ev": 0.109, "insulator_gap_ev": 0.147, "density_g_cm3": 0.095, "optical_permittivity": 0.071}, "partly_crystallised_but_counted_with_the_rest": {"stacks": "0 of 10", "cells_of_the_glass": "0 of 6"}, "definitions": "The barrier for holes is the channel's valence edge less the insulator's, and that for electrons is the insulator's conduction edge less the channel's. By our own rule, the glass's valence edge passes over one filled level for every 20 anions, which in oxides usually puts it 0.2 to 0.7 eV under the highest, and with nitrogen can put it further. Its conduction edge passes over up to as many empty levels that are spread over fewer than ten atoms.", "run_times": ["r²SCAN and HSE06 on the channel's crystal in our DFT code (4 atoms): 11 s on 16 vCPUs (Intel Xeon).", "melt, quench and vibrations of the glass with PET-MAD, 6 runs (105 atoms): 2,636 to 2,889 s each on 4 vCPUs (AMD EPYC).", "r²SCAN relaxation of the glass in our DFT code, 6 runs (105 atoms): 192 to 932 s each on 16 vCPUs (AMD EPYC, Intel Xeon).", "levels of the glass in our DFT code, once with HSE06 and twice with dielectric-dependent PBE0, 6 runs (105 atoms): 303 to 545 s each on 16 vCPUs (AMD EPYC, Intel Xeon).", "melt and quench of the insulator on the channel with PET-MAD, 10 runs (289 atoms): 1,461 to 2,188 s each on 16 vCPUs (AMD EPYC).", "r²SCAN relaxation of the stack in our DFT code, 10 runs (379 atoms): 429 to 656 s each on 16 vCPUs (AMD EPYC, Intel Xeon)."]}